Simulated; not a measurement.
{"formula": "SrCa2Sc6O12", "space_group": "P-3", "property": "Bader charges", "method": {"name": "r²SCAN, with Bader's analysis of the density", "program": "our DFT code", "known_error": "In our tests on over 100 crystals, our DFT code's and VASP's mean charges of an element differed by 0.01 e in the median, and by about 0.3 e at most, in perchlorates, where our DFT code's match a calculation with all the electrons."}, "notes": ["A Bader charge is not an oxidation state: in a salt it's usually smaller, and in an alloy it also counts how the atoms share the space.", "Our own script averages the atoms' charges, and gives any maximum of the density on a bond between two like atoms of a non-metal or metalloid to those atoms.", "The remaining notes are on the crystal's structure and ground state.", "The gap in r²SCAN is typically 20 to 30% too narrow, by our tests."], "values": {"mean_charges_e": {"Sr": 1.6, "Ca": 1.55, "Sc": 2.08, "O": -1.43}, "mean_basin_volumes_Å3": {"Sr": 17.0, "Ca": 11.1, "Sc": 8.4, "O": 13.7}}, "structure": {"cell": {"a": 9.632, "c": 3.164}, "sites": [["Sr", "1a", 0, 0, 0], ["Ca", "2d", "1/3", "2/3", 0.2483], ["Sc", "6g", 0.002, 0.3501, 0.2552], ["O", "6g", 0.1078, 0.8099, 0.2467], ["O", "6g", 0.1275, 0.525, 0.7498]], "relaxed_in": "r²SCAN", "starting_structure": "a calculated one from the Materials Project"}, "ground_state": {"method": "r²SCAN", "program": "our DFT code", "energy_above_hull_meV_per_atom": 30, "magnetic_order": "none"}, "run_times": {"this_property": ["Our DFT code, r²SCAN single point with Bader charges (21 atoms, 192 k-points): 10 s on 16 vCPUs (AMD EPYC)."]}}